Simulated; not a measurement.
{"formula": "PbO", "space_group": "Pbcm", "property": "band gap's change with temperature", "method": {"name": "the non-adiabatic theory of Allen, Heine and Cardona, with r²SCAN's electrons and harmonic phonons from displaced atoms in a supercell", "program": "VASP 6.6.1, with our DFT code for the Born charges and the electronic permittivity; UPET 0.3.1 for the learned potentials; phonopy 4.13.0 to test the phonons; and our own scripts for the force constants, the longest polar waves and Fröhlich's estimate", "known_error": "In our tests on tetrahedral group IV, III–V and II–VI semiconductors, 12 slopes near 300 K were typically 12% off measurement, mostly too gentle, and 15 zero-point shifts 40% off (most against the values in Miglio et al., arXiv:2011.12765), mostly too large in size, but other crystals may err far more: in LiH the method missed nearly all of the gap's measured fall from 0 to 300 K."}, "notes": ["Each shift, and each change of the cell, is from the static crystal, whose atoms are at rest. A band edge's shift is positive upward in energy. The edges' wave vectors are the ground state's, and a real or warm crystal may order its valleys otherwise. Excitons, spin–orbit coupling and the phonons' anharmonicity are left out.", "Any expansion would have been doubtful here, as the learned potential that gives it has no dispersion, which layers, chains and molecules need.", "The phonons were calculated in one supercell, of 96 atoms and with one wave vector for its electrons, and interpolated to a mesh of 12×14×16, with a correction for longer polar waves.", "A broadening of the levels by 20 meV leaves the polar phonons' part of the slope unsure by about 20%, and usually too steep.", "With Pb, spin–orbit coupling can change an edge and its shift.", "The vibrations are calculated without rVV10, in the cell that was relaxed with it.", "In our tests on layered HfS₂ and MoSe₂, the gap's fall from 0 to 300 K at a fixed lattice was a fifth and a half of the measured one (PMC9502516 and PMC8978178), and the expansion made both misses larger.", "The real gap of some compounds of divalent Pb widens with warming. If this is such a crystal, even the slope's sign may be wrong. After our tests, and with our DFT code, this method gave PbTe +0.03 meV/K in all and −0.08 at a fixed lattice, against a measured +0.3 to +0.5 (quoted in arXiv:1809.02643).", "Fröhlich's binding, αħω, is what the field of the polar phonons alone would give a carrier at its band edge, and is only for comparison. Its mass is the square of the mean of √m over directions and over the edge's bands, a polar phonon's energy from the edge.", "A band edge's k is in the reciprocal vectors of the cell that is given.", "The remaining notes are on the crystal's structure and ground state.", "The gap in r²SCAN+rVV10 is typically 20 to 30% too narrow, by our tests.", "With spin–orbit coupling a gap in r²SCAN+rVV10 is usually too narrow, so it needn't be nearer the real one than the gap without."], "caution": "Some of these results are doubtful; see the notes after them.", "values": {"slope_at_300_K_meV_per_K": null, "zero_point_shift_meV": null, "shift_at_300_K_meV": null, "change_from_0_to_300_K_meV": null, "band_gap_at_300_K_in_r²SCAN+rVV10_eV": null, "by_vibrations_at_a_fixed_lattice": {"slope_at_300_K_meV_per_K": -0.6, "zero_point_shift_meV": -283, "shift_at_300_K_meV": -398}, "valence_edge_at_a_fixed_lattice": {"at": "Γ", "slope_at_300_K_meV_per_K": 0.39, "zero_point_shift_meV": 204, "shift_at_300_K_meV": 281}, "conduction_edge_at_a_fixed_lattice": {"at": "a point near k = (0.49, 0.44, 0.37)", "slope_at_300_K_meV_per_K": -0.21, "zero_point_shift_meV": -79, "shift_at_300_K_meV": -117}, "frohlich_coupling": {"hole": 6.1, "electron": 1.3}, "frohlich_binding_meV": {"hole": 268, "electron": 58}, "frohlich_mass_m_e": {"hole": 7.0, "electron": 0.35}, "mean_electronic_permittivity": 6.2, "mean_static_permittivity": 47.4, "mean_polar_phonon_meV": 43, "mean_phonon_meV": 27, "rms_displacement_along_one_axis_pm": {"O": {"0 K": 6.1, "300 K": 11.4}, "Pb": {"0 K": 3.5, "300 K": 11.1}}}, "measured": ["The measured band gap is 2.7 eV, at an unstated temperature, taken here to be of the form with space group Pbcm (quoted by Perry and Wilkinson, Applied Physics A, 2007).", "A measured gap includes the effects of vibrations and of spin–orbit coupling, which usually narrow it, and an optical one is lower again by the exciton's binding. Where the gap is indirect, a value that isn't said to be direct or indirect may be the lowest direct gap.", "Measured: static permittivity 25.9 (β-PbO massicot, orthorhombic)."], "structure": {"cell": {"a": 5.93, "b": 5.509, "c": 4.706}, "sites": [["Pb", "4d", 0.2298, 0.0109, 0.25], ["O", "4d", 0.1329, 0.407, 0.25]], "relaxed_in": "r²SCAN+rVV10", "starting_structure": "a measured one from the Crystallography Open Database"}, "ground_state": {"method": "r²SCAN+rVV10", "program": "our DFT code", "energy_above_hull_meV_per_atom": 0, "band_gap_eV": 2.43, "band_gap_with_spin_orbit_eV": 2.31, "magnetic_order": "none"}, "notes_on_the_results": {"notes": ["The crystal distorts, or has imaginary modes at rest or under a slight strain, in the learned potential PET-OMAD, which relaxes the structure in place of DFT.", "The thermal expansion is left out, since in the learned potential PET-MAD, which relaxes the structure in place of DFT, the crystal's phonons, averaged over its pulls and pushes, have an imaginary mode of 16i cm⁻¹.", "It may be unstable, or turn so under a slight strain, but a potential can also invent such a mode.", "Without the expansion there are no totals, and the values at a fixed lattice aren't those of a real crystal.", "Halving that mesh moves the shifts at 0 and 300 K by 17 and 9 meV, and the slope by 0.04 meV/K.", "Another valley lies close to the valence edge, and may shift differently.", "A hole couples so strongly that it may well trap itself, which this theory leaves out.", "A few long sound waves come out imaginary or next to zero from the interpolation, and the imaginary ones are left out.", "In VASP's runs for the vibrations, the gap between the wave vectors of the ground state's edges is 2.45 eV before any shift.", "The modes that slide and bend the layers are therefore rough, and so is the slope, which they feed."]}, "run_times": {"this_property": ["Our DFT code, r²SCAN single point (8 atoms, 96 k-points): 6 s on 4 vCPUs (AMD EPYC).", "Our DFT code, r²SCAN DFPT permittivity and Born charges with their ground state (8 atoms, 96 k-points, further k-points of its own for the field's response): 9 s on 16 vCPUs (AMD EPYC).", "The learned potential PET-OMAD, relaxation, and quasi-harmonic phonons in supercells (8-atom unit cell): 2.0 min on 4 vCPUs (AMD EPYC).", "The learned potential PET-MAD, relaxation, and quasi-harmonic phonons in supercells (8-atom unit cell): 2.4 min on 4 vCPUs (AMD EPYC).", "Our DFT code, r²SCAN+rVV10 single point with band energies, 3 runs (8 atoms, 72 k-points): from 3 s (bands at 4 k-points) to 5 s (bands at 1 k-point) on 4 vCPUs, summing to 12 s."]}}